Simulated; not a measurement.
{"material": "amorphous SiO₂/largely crystalline HfO₂ with an oxide layer of 75% Ce and 25% Ac", "family": "dipole layers between amorphous silica and largely crystalline hafnia", "design": {"dopant": "Ac", "codopant": "Ce", "share": 75}, "added_cations_1e14_per_cm2": {"Ac": 1.81, "Ce": 5.44}, "method": "Learned potentials made this structure. NEP89 quenched the two films, and PET-MAD relaxed them, and then, with every mass set to 25 u, melted the middle of the stack at 5000 K, held it at 3200 K for 4.5 ps, cooled it to 1400 K in 9 ps and then to 100 K, and relaxed it. r²SCAN at 500 eV (PAW, Γ point, dipole correction) then relaxed it for up to 12 steps, towards 0.12 eV/Å. Atoms tagged 0 stayed where the potentials put them, and those tagged 2 moved as one body. The undoped stacks' and crystalline oxides' values were calculated beforehand in the DFT code, with the same PAW files. A threshold shift is the vacuum step of a blank, which is the same stack with a layer of HfO₂, less this stack's.", "check_against_measurements": "This method missed its check: for six elements, differences between mean shifts were 0.32 V off, where 0.25 was allowed and predicting no change gives 0.44. That supports a large change's direction, and not its size. The other quantities are unchecked. No measured shift was compared for Ac. No measured shift was compared for Ce.", "limits": "There is no silicon channel, gate metal or fixed charge, and the layer was put at the interface by hand. The potentials have no explicit long-range electrostatics. PET-MAD's energies favour large dipoles more than r²SCAN's do, so it probably exaggerates differences between layers. The slab's free faces can set its gap. The melt's height is fixed by an assumed volume for each oxide, which the added thickness mostly repeats.", "note": "This is one small glass. Its step scatters from glass to glass by 0.6 to 1.2 V, depending on the layer, so only the mean of many is a prediction. A state's shares are as the DFT code divides it among the atoms, and another division would give other shares.", "zero_of_the_shifts": "The blank only adds HfO₂ to HfO₂, which should shift nothing, yet its vacuum step lies 0.26 ± 0.05 V from that of the stack with no layer, for an unknown cause. So the zero of these shifts is unsure by about that much, and those from the blank were mostly more negative than the measured ones.", "threshold_shift_of_all_cells_V": {"mean": -0.595, "standard_error": 0.069, "cells": 121, "mean_from_the_stack_with_no_layer": -0.328}, "r2SCAN": {"vacuum_step_hafnia_less_silica_eV": -0.065, "slab_gap_eV": 0.916, "highest_filled_state_shares": {"O": 0.92, "Si": 0.0, "Hf": 0.03, "Ce": 0.05, "Ac": 0.0}, "lowest_empty_state_shares": {"O": 0.04, "Si": 0.0, "Hf": 0.0, "Ce": 0.96, "Ac": 0.0}, "threshold_shift_V": -1.324, "largest_force_left_eV_per_angstrom": 1.763, "dopants": {"Ac": {"effective_coordination_number": 6.7, "oxygen_bond_angstrom": 2.572, "share_of_its_oxygens_on_Si": 0.43, "share_of_its_oxygens_on_Hf": 0.5}, "Ce": {"effective_coordination_number": 4.61, "oxygen_bond_angstrom": 2.201, "share_of_its_oxygens_on_Si": 0.24, "share_of_its_oxygens_on_Hf": 0.72}}, "Si_O_Si_bridges": 43, "oxygens_on_one_Si": 10, "O_O_bonds": 0}, "structure_from_the_learned_potentials": {"cell_angstrom": [10.5, 10.5, 30.0], "elements": "O O O Si O O Si Si O O O O O O Si O O Si Si O O O Si O O Si Si Si Si O O O Si Si O O O O O O O O O Si O Si O O O O O O Si Si Si O Si O Si O Si O O Si O Si Si O O O O O O O Hf O O O Hf O O O Hf O O O O Hf Hf Hf O Hf Hf Hf O Hf Hf O Hf O Hf Hf O O O Hf Hf O O O O O Hf O O O Hf O O O Hf Hf O Hf O Hf Hf O O O O O O O O O Hf O O O O O O O Ce O O Ac O O O Ce O Ce O O Ce O O O O O O O Ce Ac Ce", "tags": "00101011101100111000011000001111010101111000110011001100011111110000110021212221121112122211212111211121221221111212221222212111111222112222121211111111111111111111111", "positions_angstrom": [[1.993, 1.491, 9.04], [4.124, 2.274, 7.643], [1.98, 9.019, 12.461], [9.264, 4.665, 6.118], [8.638, 8.731, 10.16], [5.684, 2.677, 5.611], [4.86, 10.003, 9.682], [3.753, 3.998, 11.314], [8.387, 0.635, 10.713], [8.797, 4.752, 7.673], [7.18, 8.795, 12.556], [0.975, 5.722, 9.836], [2.145, 7.383, 8.103], [10.11, 0.345, 8.795], [6.412, 5.322, 10.773], [10.051, 8.452, 12.939], [3.602, 3.555, 9.792], [0.971, 0.713, 8.032], [4.201, 2.12, 6.037], [4.209, 0.537, 5.675], [8.827, 8.846, 6.128], [6.13, 1.19, 12.978], [8.736, 10.201, 9.411], [0.707, 1.694, 6.749], [6.186, 9.282, 6.108], [2.077, 8.446, 6.87], [9.853, 7.606, 6.438], [4.667, 9.713, 6.496], [4.841, 1.286, 12.043], [2.288, 4.449, 11.81], [7.373, 4.521, 11.802], [6.644, 4.724, 9.279], [0.854, 7.152, 9.067], [8.766, 3.77, 11.484], [7.365, 2.613, 7.742], [4.887, 5.169, 11.32], [4.688, 10.034, 8.084], [3.597, 9.259, 10.4], [1.054, 6.589, 12.391], [0.746, 8.212, 10.304], [3.742, 0.206, 12.608], [10.065, 7.369, 8.064], [2.804, 2.816, 5.464], [7.881, 3.848, 8.66], [5.018, 0.956, 10.44], [9.228, 0.981, 12.092], [1.689, 9.894, 7.475], [1.978, 3.761, 7.741], [10.087, 4.641, 11.802], [6.886, 6.841, 10.914], [3.549, 8.567, 6.195], [7.71, 10.076, 8.131], [3.542, 9.179, 12.023], [0.99, 5.288, 11.4], [2.926, 2.761, 8.61], [8.186, 3.61, 5.445], [1.425, 3.113, 6.356], [6.136, 9.146, 10.095], [10.012, 0.97, 17.052], [0.305, 0.803, 11.967], [7.256, 8.427, 10.992], [8.823, 2.519, 12.44], [8.865, 0.323, 13.558], [0.728, 8.153, 11.915], [9.304, 6.249, 5.702], [7.235, 2.443, 6.12], [7.643, 9.903, 6.521], [7.726, 0.898, 5.829], [8.79, 3.378, 9.906], [4.192, 2.757, 12.226], [0.268, 4.088, 5.785], [0.856, 7.983, 5.886], [8.319, 4.814, 24.502], [9.73, 8.502, 20.866], [1.775, 3.061, 24.126], [8.716, 8.825, 18.348], [8.317, 1.315, 24.498], [0.304, 10.062, 22.741], [9.69, 8.312, 23.027], [4.582, 1.298, 20.869], [4.552, 6.332, 14.962], [0.302, 3.064, 22.739], [5.984, 6.246, 20.662], [4.958, 8.909, 17.994], [8.444, 6.116, 18.206], [3.026, 10.069, 22.543], [2.072, 8.854, 17.653], [1.776, 10.062, 24.128], [1.776, 6.561, 24.122], [7.026, 6.562, 24.13], [6.735, 9.877, 19.638], [5.422, 3.072, 20.282], [4.442, 8.314, 23.025], [4.694, 9.947, 19.777], [3.07, 8.314, 24.494], [0.078, 8.615, 17.313], [7.178, 2.587, 17.581], [9.328, 7.68, 16.048], [7.022, 3.062, 24.127], [3.607, 0.842, 18.559], [6.79, 7.95, 18.195], [8.734, 3.176, 20.313], [0.627, 1.313, 24.554], [3.127, 0.248, 15.618], [3.07, 4.812, 24.493], [9.69, 1.312, 23.027], [8.674, 10.025, 20.085], [5.879, 8.316, 24.555], [5.552, 3.061, 22.737], [4.736, 8.076, 20.812], [10.254, 5.277, 15.634], [10.306, 0.228, 18.535], [3.919, 1.635, 16.807], [3.028, 6.564, 22.539], [7.448, 7.447, 20.121], [5.554, 6.564, 22.74], [4.437, 1.312, 23.027], [0.629, 4.815, 24.552], [5.796, 9.128, 15.059], [8.278, 10.063, 22.544], [7.025, 10.062, 24.127], [9.688, 4.813, 23.027], [8.32, 8.312, 24.5], [10.252, 6.975, 14.441], [0.629, 8.31, 24.553], [9.349, 6.689, 19.906], [8.311, 5.729, 16.248], [8.216, 6.332, 14.222], [5.25, 3.265, 18.308], [9.543, 1.301, 20.844], [7.036, 4.443, 20.498], [8.276, 6.562, 22.544], [0.304, 6.562, 22.733], [5.878, 4.812, 24.552], [7.134, 2.039, 19.62], [1.293, 8.04, 15.266], [4.441, 4.812, 23.023], [5.876, 1.312, 24.553], [3.023, 3.058, 22.54], [3.068, 1.314, 24.503], [5.855, 1.504, 16.333], [8.274, 3.066, 22.543], [2.348, 5.32, 19.423], [5.556, 10.063, 22.734], [6.159, 7.292, 13.88], [9.014, 3.333, 18.343], [3.224, 3.48, 16.497], [1.12, 0.332, 14.126], [3.164, 6.5, 17.208], [8.41, 1.189, 16.758], [2.648, 9.477, 20.071], [4.804, 5.196, 16.784], [4.414, 8.059, 12.709], [2.72, 7.172, 19.472], [10.322, 10.209, 16.052], [9.731, 4.902, 20.792], [7.028, 0.249, 14.654], [0.54, 2.09, 16.563], [4.552, 4.784, 20.936], [6.642, 6.956, 16.427], [7.01, 4.184, 16.372], [5.459, 6.361, 18.753], [1.383, 2.628, 19.428], [0.422, 7.064, 18.709], [1.739, 0.885, 20.084], [1.044, 4.245, 17.58], [3.408, 8.439, 16.123]]}, "structure_after_r2SCAN": {"cell_angstrom": [10.5, 10.5, 30.0], "elements": "O O O Si O O Si Si O O O O O O Si O O Si Si O O O Si O O Si Si Si Si O O O Si Si O O O O O O O O O Si O Si O O O O O O Si Si Si O Si O Si O Si O O Si O Si Si O O O O O O O Hf O O O Hf O O O Hf O O O O Hf Hf Hf O Hf Hf Hf O Hf Hf O Hf O Hf Hf O O O Hf Hf O O O O O Hf O O O Hf O O O Hf Hf O Hf O Hf Hf O O O O O O O O O Hf O O O O O O O Ce O O Ac O O O Ce O Ce O O Ce O O O O O O O Ce Ac Ce", "tags": "00101011101100111000011000001111010101111000110011001100011111110000110021212221121112122211212111211121221221111212221222212111111222112222121211111111111111111111111", "positions_angstrom": [[1.993, 1.491, 9.04], [4.124, 2.274, 7.643], [1.781, 9.151, 12.518], [9.264, 4.665, 6.118], [8.648, 8.872, 10.234], [5.684, 2.677, 5.611], [4.811, 10.044, 9.703], [3.78, 4.045, 11.269], [8.298, 0.859, 10.551], [8.797, 4.752, 7.673], [7.063, 8.654, 12.554], [0.904, 5.678, 9.773], [2.145, 7.383, 8.103], [10.11, 0.345, 8.795], [6.35, 5.408, 10.604], [9.852, 7.941, 12.593], [3.632, 3.57, 9.762], [0.971, 0.713, 8.032], [4.201, 2.12, 6.037], [4.209, 0.537, 5.675], [8.827, 8.846, 6.128], [6.063, 0.954, 12.852], [8.706, 10.291, 9.399], [0.707, 1.694, 6.749], [6.186, 9.282, 6.108], [2.077, 8.446, 6.87], [9.853, 7.606, 6.438], [4.667, 9.713, 6.496], [4.817, 1.348, 11.975], [2.255, 4.311, 11.751], [7.294, 4.652, 11.668], [6.578, 4.704, 9.169], [0.854, 7.152, 9.067], [8.716, 3.934, 11.506], [7.365, 2.613, 7.742], [4.824, 5.306, 11.198], [4.688, 10.034, 8.084], [3.638, 9.249, 10.564], [1.393, 6.599, 12.209], [0.809, 8.236, 10.268], [3.544, 0.451, 12.498], [10.065, 7.369, 8.064], [2.804, 2.816, 5.464], [7.881, 3.848, 8.66], [4.892, 1.035, 10.36], [9.184, 1.208, 11.89], [1.689, 9.894, 7.475], [1.978, 3.761, 7.741], [10.081, 4.808, 11.911], [6.85, 6.922, 10.662], [3.549, 8.567, 6.195], [7.71, 10.076, 8.131], [3.399, 9.349, 12.174], [1.045, 5.281, 11.338], [2.926, 2.761, 8.61], [8.186, 3.61, 5.445], [1.425, 3.113, 6.356], [6.148, 9.296, 10.129], [9.915, 0.509, 16.51], [0.248, 1.284, 11.675], [7.242, 8.467, 10.953], [8.653, 2.656, 12.44], [8.975, 0.274, 13.202], [0.738, 8.08, 11.877], [9.304, 6.249, 5.702], [7.235, 2.443, 6.12], [7.643, 9.903, 6.521], [7.726, 0.898, 5.829], [8.835, 3.545, 9.926], [4.411, 2.902, 12.186], [0.268, 4.088, 5.785], [0.856, 7.983, 5.886], [8.141, 4.448, 23.795], [9.527, 8.133, 20.198], [1.597, 2.695, 23.419], [8.446, 8.581, 17.698], [8.139, 0.948, 23.791], [0.126, 9.696, 22.034], [9.512, 7.945, 22.32], [4.517, 0.957, 20.202], [4.263, 6.079, 14.47], [0.124, 2.697, 22.032], [5.861, 5.93, 19.93], [4.52, 8.554, 17.351], [7.953, 5.902, 17.714], [2.848, 9.703, 21.836], [1.801, 8.399, 17.139], [1.598, 9.696, 23.421], [1.598, 6.194, 23.415], [6.848, 6.196, 23.423], [6.321, 9.64, 18.8], [5.457, 2.717, 19.761], [4.264, 7.948, 22.318], [4.316, 9.591, 19.154], [2.892, 7.948, 23.787], [-0.186, 8.149, 16.758], [6.968, 2.173, 17.018], [9.016, 7.127, 15.586], [6.845, 2.695, 23.42], [3.105, 0.6, 18.107], [6.512, 7.763, 17.365], [8.886, 2.787, 19.525], [0.449, 0.947, 23.847], [2.926, -0.124, 15.227], [2.892, 4.445, 23.786], [9.512, 0.946, 22.32], [8.23, 9.573, 19.528], [5.701, 7.95, 23.848], [5.374, 2.695, 22.03], [4.45, 7.76, 20.159], [10.004, 4.699, 15.19], [10.185, -0.228, 17.95], [3.809, 1.216, 16.383], [2.85, 6.198, 21.832], [7.15, 7.417, 19.516], [5.376, 6.198, 22.033], [4.259, 0.945, 22.32], [0.451, 4.449, 23.845], [6.5, 8.604, 15.341], [8.1, 9.696, 21.836], [6.847, 9.696, 23.42], [9.51, 4.446, 22.32], [8.142, 7.946, 23.793], [9.953, 6.416, 14.021], [0.451, 7.943, 23.846], [9.006, 6.337, 19.352], [8.097, 5.073, 15.908], [7.941, 5.777, 13.865], [5.036, 2.76, 17.769], [9.284, 0.777, 20.214], [7.0, 4.183, 19.777], [8.098, 6.196, 21.837], [0.126, 6.195, 22.026], [5.7, 4.446, 23.844], [7.146, 1.711, 19.037], [0.987, 7.377, 14.946], [4.263, 4.446, 22.316], [5.698, 0.945, 23.846], [2.845, 2.692, 21.832], [2.891, 0.948, 23.795], [5.735, 0.951, 15.889], [8.096, 2.7, 21.836], [1.993, 4.95, 19.09], [5.378, 9.697, 22.027], [6.082, 6.958, 13.793], [8.696, 3.319, 17.529], [3.056, 2.953, 15.835], [1.074, 0.799, 13.876], [2.819, 5.864, 16.758], [8.339, 0.86, 16.255], [2.223, 9.116, 19.482], [4.538, 4.782, 16.265], [4.211, 8.401, 13.14], [2.447, 6.766, 18.994], [10.19, 9.787, 15.466], [9.588, 4.581, 20.156], [7.167, -0.174, 14.356], [0.39, 1.698, 16.085], [4.453, 4.424, 20.234], [6.34, 6.25, 15.844], [6.641, 3.667, 15.722], [5.208, 6.124, 18.087], [0.295, 2.325, 19.05], [0.079, 6.583, 18.12], [1.229, 0.523, 19.49], [0.918, 3.942, 17.108], [2.999, 8.063, 15.516]]}, "run_times": ["melt and quench of 2 cells with the learned potential PET-MAD, 64 runs (167 atoms): 2,176 to 5,663 s each on 4 vCPUs (AMD EPYC, Intel Xeon).", "r²SCAN relaxation, 126 runs (167 atoms): 623 to 8,731 s each on 16 vCPUs (AMD EPYC, Intel Xeon).", "HSE06 single point, 4 runs (167 atoms): 1,169 to 1,828 s each on 16 vCPUs (AMD EPYC, Intel Xeon).", "r²SCAN relaxation, with no result as it passed its time limit: 21,604 s on 16 vCPUs (Intel Xeon)."]}